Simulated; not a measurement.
{"formula": "Ni2Cu7Zn3", "space_group": "I4/mmm", "property": "plasma frequency and Fermi velocity", "method": {"name": "r²SCAN", "program": "The DFT code and BoltzTraP2 26.3.1", "known_error": "In our tests on 28 metals, its plasma frequencies missed the measured ones by 13% in the median and were mostly too high, most of all in the magnets Fe and FeSn, at 1.7 and 2.6 times the measured."}, "notes": ["BoltzTraP2 interpolated the bands from 2299 irreducible k-points. The sums over the Fermi surface are at 300 K, without spin–orbit coupling. The plasma frequency is Drude's, unscreened. All electrons are taken to have one mean free path λ, which isn't calculated. Correlations that make electrons heavier are left out."], "values": {"plasma_frequency_eV": 6.7, "rms_fermi_velocity_1e5_m_per_s": 7.36, "resistivity_times_mean_free_path_1e-16_ohm_m2": 8.51, "lowest_plasma_frequency_eV": 6.29, "highest_plasma_frequency_eV": 6.89, "resistivity_times_mean_free_path_along_best_axis_1e-16_ohm_m2": 8.23, "resistivity_times_mean_free_path_along_worst_axis_1e-16_ohm_m2": 9.13}, "structure": {"cell": {"a": 3.594, "c": 21.664}, "sites": [["Ni", "4e", 0, 0, 0.3333], ["Cu", "2a", 0, 0, 0], ["Cu", "4d", 0, 0.5, 0.25], ["Cu", "8g", 0, 0.5, 0.0843], ["Zn", "2b", 0, 0, 0.5], ["Zn", "4e", 0, 0, 0.1677]], "relaxed_in": "r²SCAN", "starting_structure": "a calculated one from the Alexandria database"}, "ground_state": {"method": "r²SCAN", "program": "dft", "energy_above_hull_meV_per_atom": 33, "magnetic_order": "none"}, "notes_on_the_results": {"notes": ["The plasma frequency is 6.89 eV in the ab plane and 6.29 along c, with a root mean square of 6.70. On their own k-mesh, these sums have 0.37 states per eV and atom at the Fermi level.", "The resistivity times λ is 8.23 × 10⁻¹⁶ Ω m² in the ab plane and 9.13 along c, with a harmonic mean of 8.51."]}, "run_times": {"this_property": ["r²SCAN single point with band energies (12 atoms, 324 k-points, bands at 72 k-points): 18 s on 4 vCPUs (AMD EPYC).", "r²SCAN single point with band energies, 11 runs (12 atoms, 324 k-points): from 15 s (bands at 335 k-points) to 31 s (bands at 766 k-points) on 16 vCPUs, summing to 4.0 min.", "BoltzTraP2, band interpolation and Boltzmann transport, 5 runs (12 atoms, 9 bands): from 16 s (72 irreducible k-points) to 57 s (2,299 irreducible k-points) on 4 vCPUs, summing to 2.2 min.", "Together these used 73 vCPU-minutes."]}}